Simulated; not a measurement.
{"formula": "Y2O2(CO3)", "space_group": "Cmcm", "property": "large polarons", "method": {"name": "r²SCAN, by Fröhlich's model and Feynman's solution of it, from the band masses, the Born charges and the vibrations at Γ", "program": "dft", "known_error": "In our tests on six simple semiconductors and halides, the electrons' coupling lay within 20% of the value that follows from measurements in five (listed by Devreese, arXiv:cond-mat/0004497) and was half of it in CuCl (whose measured phonon we took from memory), and holes, edges of d or f bands and compounds of Pb, Bi or Po weren't tested."}, "notes": ["Masses are in electron masses, at the polar phonons' energy from each band edge, and α is the Fröhlich coupling. The model leaves out short-range forces, which can trap a carrier whatever its α.", "Here k is in the reciprocal vectors of the cell that is given.", "The remaining notes are on the crystal's structure and ground state.", "The gap in r²SCAN is typically 20 to 30% too narrow, by our tests."], "caution": "Some of these results are doubtful; see the notes after them.", "structure": {"cell": {"a": 3.766, "b": 6.834, "c": 15.062}, "sites": [["Y", "8f", 0, 0.1654, 0.0933], ["C", "4c", 0, 0.428, 0.25], ["O", "4c", 0, 0.2425, 0.25], ["O", "8f", 0, 0.1633, 0.5576], ["O", "8f", 0, 0.4837, 0.6744]], "relaxed_in": "r²SCAN", "starting_structure": "a calculated one, made by putting other elements into a structure from the Materials Project or the Crystallography Open Database and relaxing it with the learned potential PET-OMat"}, "values": {"electron_frohlich_coupling": 3.28, "electron_polaron_binding_meV": 225, "electron_polaron_mass_m_e": 2.6, "hole_frohlich_coupling": 4.09, "hole_polaron_binding_meV": 278, "hole_polaron_mass_m_e": 5.0, "mean_longitudinal_polar_phonon_meV": 65}, "ground_state": {"method": "r²SCAN", "program": "dft", "energy_above_hull_meV_per_atom": 32, "magnetic_order": "none"}, "notes_on_the_results": {"notes": ["ε∞ is 3.47 and ε₀ is 12.1, and 1/ε∞ − 1/ε₀, as a mean over directions, is 0.206. The longitudinal polar modes that screen most lie between 30 and 187 meV. One mean stands for them only roughly.", "Electrons, at a point near k = (0.32, 1, 0): the conductivity mass is 1.2, and α uses ⟨√m⟩² = 1.2. Summed over the polar modes, α is 3.28, and with a mean phonon of 65 meV the length √(ħ/2mω) is 7.1 Å. The polaron is bound by 225 meV, and its mass is 2.6. By direction and band, the masses run from about 0.86 to 2.7 or more, so one mass stands for them only roughly.", "Holes, at a point near k = (0.26, 1, 0): the conductivity mass is 1.8, and α uses ⟨√m⟩² = 1.7. Summed over the polar modes, α is 4.09, and with a mean phonon of 64 meV the length √(ħ/2mω) is 5.8 Å. The polaron is bound by 278 meV, and its mass is 5.0. So heavy a carrier, with so short a length, may really be a small polaron, which this model doesn't describe.", "Each band within 0.12 eV of an edge is calculated out to 0.4 Å⁻¹ from it, and interpolated smoothly between the calculated directions. The conductivity mass is from the carriers' mean squared speed in those bands, by Boltzmann's weights. Their kT is set to two fifths of the phonons' energy, so that a parabolic band's current would be carried at that energy.", "For the coupling and the range of masses, a band is taken as a parabola in each direction, which understates α and the polaron's mass where it flattens further out. Where it doesn't reach the phonons' energy, the parabola is fitted where it comes nearest to that, and is rough. In the coupling, a split-off band counts by its Boltzmann factor at 300 K, or is left out if it's over 0.04 eV away and flat in some direction. A polaron's mass is the conductivity mass times the factor that Feynman's whole solution gives for the ellipsoid that best fits its band.", "The remaining notes are on the crystal's structure and ground state.", "The crystal lies 32 meV per atom above another structure of this formula, one built by analogy with a form of La₂CO₅, in space group C2/c."]}, "run_times": {"this_property": ["r²SCAN DFPT Γ-point phonons, permittivity and Born charges with their ground state (16 atoms, 48 k-points, further k-points of its own for the field's response): 25 s on 16 vCPUs (AMD EPYC).", "r²SCAN single point with band energies, 2 runs (16 atoms, 48 k-points, bands at 99 k-points): 8 to 9 s each on 16 vCPUs (AMD EPYC).", "r²SCAN single point with band energies, 2 runs (16 atoms, 48 k-points, bands at 1 k-point): 7 to 9 s each on 4 vCPUs (AMD EPYC).", "Together these used 12 vCPU-minutes."]}}